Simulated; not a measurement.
{"formula": "Sr8MgMn6O20", "space_group": "P1", "property": "electric field gradients and quadrupole couplings", "method": {"name": "r²SCAN+U (U = 1.7 eV on Mn)", "program": "dft", "known_error": "In our tests on 74 crystals, none a known magnet or with a U, 83 quadrupole couplings lay typically 10% from the measured ones, but small ones can be far off, and in four salts with nearly degenerate d orbitals Fe's Mössbauer splittings were mostly 1.6 to 3 times too large."}, "notes": ["The gradients are for atoms at rest. Vzz is the tensor's principal value of largest size. A coupling is the size of eQVzz/h, for the isotope's tabulated quadrupole moment Q (Stone, IAEA, INDC(NDS)-0833, 2021). A site's number counts its element's sites in the structure's order.", "The gradients are those of the magnetic state, whose order, uneven filling of the orbitals or slight distortion can give a site a gradient or an asymmetry that the structure's symmetry forbids. Where it makes a site's atoms differ, the largest is given. An NQR line leaves out the hyperfine field of that order, which would split it.", "The remaining notes are on the crystal's structure and ground state.", "In our tests on oxides, the gap in r²SCAN with a U missed measured ones by 0.5 eV on average, and was about as often too wide as too narrow.", "r²SCAN+U can choose the wrong magnetic order, or give one to a crystal that really has none."], "caution": "Some of these results are doubtful; see the notes after them.", "values": {"sites": {"Sr1": {"Vzz_1e21_V_per_m2": 7.76, "asymmetry": 0.96, "isotope": "87Sr", "quadrupole_coupling_size_MHz": 57.2, "highest_NQR_line_MHz": 8.78}, "Sr2": {"Vzz_1e21_V_per_m2": 6.99, "asymmetry": 0.39, "isotope": "87Sr", "quadrupole_coupling_size_MHz": 51.5, "highest_NQR_line_MHz": 8.48}, "Sr3": {"Vzz_1e21_V_per_m2": 4.68, "asymmetry": 0.97, "isotope": "87Sr", "quadrupole_coupling_size_MHz": 34.5, "highest_NQR_line_MHz": 5.29}, "Sr4": {"Vzz_1e21_V_per_m2": 9.43, "asymmetry": 0.38, "isotope": "87Sr", "quadrupole_coupling_size_MHz": 69.6, "highest_NQR_line_MHz": 11.5}, "Sr5": {"Vzz_1e21_V_per_m2": 8.45, "asymmetry": 0.64, "isotope": "87Sr", "quadrupole_coupling_size_MHz": 62.3, "highest_NQR_line_MHz": 10.0}, "Sr6": {"Vzz_1e21_V_per_m2": -7.1, "asymmetry": 0.86, "isotope": "87Sr", "quadrupole_coupling_size_MHz": 52.4, "highest_NQR_line_MHz": 8.18}, "Sr7": {"Vzz_1e21_V_per_m2": -4.85, "asymmetry": 0.41, "isotope": "87Sr", "quadrupole_coupling_size_MHz": 35.7, "highest_NQR_line_MHz": 5.87}, "Sr8": {"Vzz_1e21_V_per_m2": -3.18, "asymmetry": 0.88, "isotope": "87Sr", "quadrupole_coupling_size_MHz": 23.5, "highest_NQR_line_MHz": 3.66}, "Mg": {"Vzz_1e21_V_per_m2": -2.44, "asymmetry": 0.88, "isotope": "25Mg", "quadrupole_coupling_size_MHz": 11.7, "highest_NQR_line_MHz": 3.17}, "Mn1": {"Vzz_1e21_V_per_m2": 1.75, "asymmetry": 0.97, "Vzz_axis": "towards a neighbouring O", "isotope": "55Mn", "quadrupole_coupling_size_MHz": 13.9, "highest_NQR_line_MHz": 3.71}, "Mn2": {"Vzz_1e21_V_per_m2": -1.88, "asymmetry": 0.23, "Vzz_axis": "towards a neighbouring O", "isotope": "55Mn", "quadrupole_coupling_size_MHz": 15.0, "highest_NQR_line_MHz": 4.46}, "Mn3": {"Vzz_1e21_V_per_m2": -2.14, "asymmetry": 0.5, "Vzz_axis": "at 72° to its shortest bond (to O)", "isotope": "55Mn", "quadrupole_coupling_size_MHz": 17.1, "highest_NQR_line_MHz": 4.9}, "Mn4": {"Vzz_1e21_V_per_m2": -1.21, "asymmetry": 0.91, "Vzz_axis": "at 64° to its shortest bond (to O)", "isotope": "55Mn", "quadrupole_coupling_size_MHz": 9.62, "highest_NQR_line_MHz": 2.58}, "Mn5": {"Vzz_1e21_V_per_m2": -2.01, "asymmetry": 0.2, "Vzz_axis": "towards a neighbouring O", "isotope": "55Mn", "quadrupole_coupling_size_MHz": 16.0, "highest_NQR_line_MHz": 4.77}, "Mn6": {"Vzz_1e21_V_per_m2": -1.44, "asymmetry": 0.85, "Vzz_axis": "at 45° to its shortest bond (to O)", "isotope": "55Mn", "quadrupole_coupling_size_MHz": 11.5, "highest_NQR_line_MHz": 3.12}, "O1": {"Vzz_1e21_V_per_m2": -5.76, "asymmetry": 0.61, "isotope": "17O", "quadrupole_coupling_size_MHz": 3.56, "highest_NQR_line_MHz": 1.01}, "O2": {"Vzz_1e21_V_per_m2": 9.21, "asymmetry": 0.29, "isotope": "17O", "quadrupole_coupling_size_MHz": 5.7, "highest_NQR_line_MHz": 1.68}, "O3": {"Vzz_1e21_V_per_m2": -7.26, "asymmetry": 0.26, "isotope": "17O", "quadrupole_coupling_size_MHz": 4.5, "highest_NQR_line_MHz": 1.33}, "O4": {"Vzz_1e21_V_per_m2": -5.74, "asymmetry": 0.8, "isotope": "17O", "quadrupole_coupling_size_MHz": 3.56, "highest_NQR_line_MHz": 0.972}, "O5": {"Vzz_1e21_V_per_m2": 6.49, "asymmetry": 0.02, "isotope": "17O", "quadrupole_coupling_size_MHz": 4.02, "highest_NQR_line_MHz": 1.2}, "O6": {"Vzz_1e21_V_per_m2": 6.68, "asymmetry": 0.35, "isotope": "17O", "quadrupole_coupling_size_MHz": 4.13, "highest_NQR_line_MHz": 1.21}, "O7": {"Vzz_1e21_V_per_m2": -6.78, "asymmetry": 0.1, "isotope": "17O", "quadrupole_coupling_size_MHz": 4.19, "highest_NQR_line_MHz": 1.26}, "O8": {"Vzz_1e21_V_per_m2": 10.0, "asymmetry": 0.08, "isotope": "17O", "quadrupole_coupling_size_MHz": 6.21, "highest_NQR_line_MHz": 1.86}, "O9": {"Vzz_1e21_V_per_m2": -4.65, "asymmetry": 0.83, "isotope": "17O", "quadrupole_coupling_size_MHz": 2.88, "highest_NQR_line_MHz": 0.782}, "O10": {"Vzz_1e21_V_per_m2": -4.3, "asymmetry": 0.84, "isotope": "17O", "quadrupole_coupling_size_MHz": 2.66, "highest_NQR_line_MHz": 0.721}, "O11": {"Vzz_1e21_V_per_m2": -5.44, "asymmetry": 0.21, "isotope": "17O", "quadrupole_coupling_size_MHz": 3.37, "highest_NQR_line_MHz": 1.0}, "O12": {"Vzz_1e21_V_per_m2": 9.51, "asymmetry": 0.14, "isotope": "17O", "quadrupole_coupling_size_MHz": 5.89, "highest_NQR_line_MHz": 1.76}, "O13": {"Vzz_1e21_V_per_m2": 7.83, "asymmetry": 0.33, "isotope": "17O", "quadrupole_coupling_size_MHz": 4.85, "highest_NQR_line_MHz": 1.42}, "O14": {"Vzz_1e21_V_per_m2": -7.17, "asymmetry": 0.15, "isotope": "17O", "quadrupole_coupling_size_MHz": 4.44, "highest_NQR_line_MHz": 1.33}, "O15": {"Vzz_1e21_V_per_m2": 7.2, "asymmetry": 0.21, "isotope": "17O", "quadrupole_coupling_size_MHz": 4.46, "highest_NQR_line_MHz": 1.33}, "O16": {"Vzz_1e21_V_per_m2": 5.91, "asymmetry": 0.52, "isotope": "17O", "quadrupole_coupling_size_MHz": 3.66, "highest_NQR_line_MHz": 1.05}, "O17": {"Vzz_1e21_V_per_m2": -6.13, "asymmetry": 0.5, "isotope": "17O", "quadrupole_coupling_size_MHz": 3.8, "highest_NQR_line_MHz": 1.09}, "O18": {"Vzz_1e21_V_per_m2": 5.08, "asymmetry": 0.55, "isotope": "17O", "quadrupole_coupling_size_MHz": 3.14, "highest_NQR_line_MHz": 0.895}, "O19": {"Vzz_1e21_V_per_m2": 8.85, "asymmetry": 0.22, "isotope": "17O", "quadrupole_coupling_size_MHz": 5.48, "highest_NQR_line_MHz": 1.63}, "O20": {"Vzz_1e21_V_per_m2": -5.84, "asymmetry": 0.51, "isotope": "17O", "quadrupole_coupling_size_MHz": 3.61, "highest_NQR_line_MHz": 1.04}}}, "structure": {"cell": {"a": 5.49, "b": 6.703, "c": 13.4, "alpha": 88.83, "beta": 89.27, "gamma": 66.21}, "sites": [["Sr", "1a", 0, 0, 0], ["Sr", "1a", 0.0038, 0.9513, 0.2994], ["Sr", "1a", 0.2326, 0.5037, 0.5331], ["Sr", "1a", 0.2986, 0.4147, 0.9623], ["Sr", "1a", 0.4734, 0.0223, 0.7739], ["Sr", "1a", 0.5196, 0.9182, 0.5095], ["Sr", "1a", 0.7375, 0.5189, 0.2899], ["Sr", "1a", 0.761, 0.4501, 0.7537], ["Mg", "1a", 0.2277, 0.5306, 0.1675], ["Mn", "1a", 0.1257, 0.7232, 0.7865], ["Mn", "1a", 0.3728, 0.2368, 0.3071], ["Mn", "1a", 0.5148, 0.9794, 0.1495], ["Mn", "1a", 0.6482, 0.6878, 0.9867], ["Mn", "1a", 0.8598, 0.2391, 0.4949], ["Mn", "1a", 0.9906, 0.9775, 0.6393], ["O", "1a", 0.0248, 0.9093, 0.5014], ["O", "1a", 0.1079, 0.2219, 0.3956], ["O", "1a", 0.1088, 0.2003, 0.6006], ["O", "1a", 0.1714, 0.2357, 0.1876], ["O", "1a", 0.2184, 0.5476, 0.3125], ["O", "1a", 0.2724, 0.4209, 0.7846], ["O", "1a", 0.3293, 0.7612, 0.672], ["O", "1a", 0.3731, 0.7345, 0.8736], ["O", "1a", 0.3935, 0.6808, 0.0857], ["O", "1a", 0.4861, 0.0212, 0.008], ["O", "1a", 0.5135, 0.922, 0.2938], ["O", "1a", 0.6102, 0.2112, 0.4086], ["O", "1a", 0.6106, 0.2479, 0.209], ["O", "1a", 0.6549, 0.1989, 0.6063], ["O", "1a", 0.7117, 0.5329, 0.4881], ["O", "1a", 0.8058, 0.3904, 0.9605], ["O", "1a", 0.8652, 0.762, 0.6755], ["O", "1a", 0.8661, 0.7607, 0.1358], ["O", "1a", 0.8849, 0.7428, 0.8911], ["O", "1a", 0.9626, 0.0453, 0.776]], "relaxed_in": "r²SCAN+U (U = 1.7 eV on Mn)", "starting_structure": "a calculated one from the Materials Project"}, "ground_state": {"method": "r²SCAN+U", "program": "dft", "energy_above_hull_meV_per_atom": 72, "magnetic_order": "antiferromagnetic"}, "notes_on_the_results": {"notes": ["By Löwdin's projections, Mn2's d orbitals hold 5.04 electrons, and dxy + dx²−y² − (dxz + dyz)/2 − dz² is −0.03, with z along the axis of Vzz; Mn3's d orbitals hold 5.08 electrons, and dxy + dx²−y² − (dxz + dyz)/2 − dz² is +0.08, with z along the axis of Vzz; Mn5's d orbitals hold 5.04 electrons, and dxy + dx²−y² − (dxz + dyz)/2 − dz² is −0.06, with z along the axis of Vzz. These counts move charge from anions to cations, so they compare only between sites with like neighbours, and to about 0.03 electron. A positive imbalance makes Vzz more positive, but uneven p orbitals, which aren't counted, often outweigh it.", "Where the asymmetry is near 1, Vzz's sign and axis say little.", "The remaining notes are on the crystal's structure and ground state.", "The electrons with a U may settle in several states, and this is the lowest that a search found in this cell."]}, "run_times": {"this_property": ["r²SCAN+U single point with electric field gradients (70 atoms, 60 k-points, spin-polarised): 13 min on 16 vCPUs (AMD EPYC).", "r²SCAN+U single point (70 atoms, 60 k-points, spin-polarised): 7.5 min on 32 vCPUs (AMD EPYC).", "Together these used 7.5 vCPU-hours."]}}